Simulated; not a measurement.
{"formula": "MgMn2B6", "space_group": "Immm", "property": "altermagnetism and spin splitting", "method": {"name": "r²SCAN", "program": "dft", "known_error": "Its classing of a given order agreed with a second analysis for all 137 antiferromagnets in our tests, so it is as sure as the calculated order and structure."}, "notes": ["The remaining notes are on the crystal's structure and ground state.", "r²SCAN can give a metal moments that are too large, or that the real one lacks, and can choose the wrong order."], "structure": {"cell": {"a": 2.998, "b": 6.515, "c": 8.163}, "sites": [["Mg", "2a", 0, 0, 0], ["Mn", "4j", 0.5, 0, 0.3404], ["B", "4h", 0, 0.14, 0.5], ["B", "8l", 0, 0.2367, 0.3047]], "relaxed_in": "r²SCAN", "starting_structure": "a calculated one from the Alexandria database"}, "values": {"is_altermagnet": false, "largest_spin_moment_within_a_sphere_μB": 1.92}, "ground_state": {"method": "r²SCAN", "program": "dft", "energy_above_hull_meV_per_atom": 71, "magnetic_order": "antiferromagnetic"}, "notes_on_the_results": {"notes": ["In the calculated order, spins are parallel out to 3.00 Å, and opposed in all of the Mn–Mn pairs at 3.88 Å and in none at 3.97 Å. The real crystal's pattern can be another.", "It isn't an altermagnet, since a translation takes one spin's atoms to the other's, which makes the two spins' bands the same at every k-point. None of the orders that were searched is one."]}}